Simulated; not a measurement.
{"formula": "RbBi(SeO4)2", "space_group": "P-3", "property": "electric field gradients and quadrupole couplings", "method": {"name": "r²SCAN", "program": "dft", "known_error": "In our tests on 74 crystals, 83 quadrupole couplings of various elements lay typically 10% from the measured ones, and within 25% four times in five, though small ones can be far off."}, "notes": ["The gradients are for atoms at rest. Vzz is the tensor's principal value of largest size. A coupling is the size of eQVzz/h, for the isotope's tabulated quadrupole moment Q (Stone, IAEA, INDC(NDS)-0833, 2021, and for Bi arXiv:2503.19488). A site's number counts its element's sites in the structure's order. The gradients are calculated with harder PAW data than usual, which can change the gradients at elements other than Bi by about a tenth.", "Spin–orbit coupling is left out, which can move the gradients at and beside Bi. In our tests it moved some heavy elements' by next to nothing, and Bi's in Bi₂Se₃ by over half.", "The remaining notes are on the crystal's structure and ground state.", "With spin–orbit coupling a gap in r²SCAN is usually too narrow, so it needn't be nearer the real one than the gap without."], "values": {"sites": {"Rb": {"Vzz_1e21_V_per_m2": 4.12, "asymmetry": 0.0, "isotope": "87Rb", "quadrupole_coupling_size_MHz": 13.3, "highest_NQR_line_MHz": 6.65}, "Bi": {"Vzz_1e21_V_per_m2": -6.42, "asymmetry": 0.0, "Vzz_axis": "along c", "isotope": "209Bi", "quadrupole_coupling_size_MHz": 65.5, "highest_NQR_line_MHz": 10.9}, "Se": {"Vzz_1e21_V_per_m2": -6.74, "asymmetry": 0.0}, "O1": {"Vzz_1e21_V_per_m2": 17.8, "asymmetry": 0.0, "isotope": "17O", "quadrupole_coupling_size_MHz": 11.0, "highest_NQR_line_MHz": 3.3}, "O2": {"Vzz_1e21_V_per_m2": 16.9, "asymmetry": 0.15, "isotope": "17O", "quadrupole_coupling_size_MHz": 10.5, "highest_NQR_line_MHz": 3.12}}}, "structure": {"cell": {"a": 5.294, "c": 8.829}, "sites": [["Rb", "1a", 0, 0, 0], ["Bi", "1b", 0, 0, 0.5], ["Se", "2d", "1/3", "2/3", 0.2668], ["O", "2d", "1/3", "2/3", 0.0838], ["O", "6g", 0.0486, 0.3642, 0.3322]], "relaxed_in": "r²SCAN", "starting_structure": "a calculated one, made by putting other elements into a structure from the Materials Project or the Crystallography Open Database and relaxing it with the learned potential PET-OMat"}, "ground_state": {"method": "r²SCAN", "program": "dft", "energy_above_hull_meV_per_atom": 25, "magnetic_order": "none"}, "notes_on_the_results": {"notes": ["By Löwdin's projections, Bi's p orbital along the axis of Vzz holds 0.47 electrons, and the two across it 0.45 each on average. These counts move charge from anions to cations, so they compare only between sites with like neighbours, and to about 0.03 electron. In our tests an imbalance of under 0.2 electron followed the gradient poorly.", "The remaining notes are on the crystal's structure and ground state.", "The crystal lies 25 meV per atom above another structure of this formula, one built by analogy with a form of RbLaSe₂O₈, in space group P2_1/c.", "Without spin–orbit coupling, a wide gap in r²SCAN of an oxide of Bi is typically within about 10% of the measured edge of absorption."]}, "run_times": {"this_property": ["r²SCAN single point with electric field gradients (12 atoms, 192 k-points, 800 eV cutoff): 41 s on 4 vCPUs (Intel Xeon).", "r²SCAN single point (12 atoms, 192 k-points): 22 s on 4 vCPUs (Intel Xeon).", "Together these used 4.2 vCPU-minutes."]}}